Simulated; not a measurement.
{"formula": "FeAl", "space_group": "P2_1/m", "property": "relaxed structure and formation energy", "method": {"name": "r²SCAN", "program": "dft", "known_error": "On magnetic metals in our tests, it missed measured formation enthalpies by 0.08 eV per atom and volumes by 2% on average. Its competing phases and elements may have used any of our builds. Put on one zero, their energies agreed within 0.13 meV per atom in nine of ten, but about one magnetic run in fifty ended in another state."}, "notes": ["A learned potential took the relaxation's first steps, and DFT finished it. No distortion of lower symmetry was looked for, except any that an order of spins or orbitals brings, so the crystal may be unstable against one.", "The hull is built from a list of measured and predicted phases of these elements, in the same method. Most of those were relaxed by a learned potential and then loosely by DFT, which in a few left the potential's cell as it was.", "In our tests the cohesive energies of 22 transition metals missed by 0.4 eV per atom on average, and a compound carries its elements' errors in proportion.", "The states at the Fermi level are averaged over about 0.1 eV.", "A label such as Fe1 counts that element's sites, in the structure's order.", "The formation energy is relative to ferromagnetic bcc Fe and fcc Al.", "r²SCAN puts the magnetic metals Cr, Fe and Co too low in energy beside many of their compounds, so one that has been made can seem unstable, most of all where that element is among its competing phases. In our tests, the formation energies of CoSb, Co₂P, Zr₂Co, HfCo₂, FeGe, FeSi and Cr₃Si lay about 0.1 to 0.2 eV per atom above measured ones, but those of Pt's alloys with Cr or Fe (CrPt₃, FePt, FePt₃ and Fe₃Pt) lay about as far below.", "r²SCAN can give a metal moments that are too large, or that the real one lacks, and can choose the wrong order."], "caution": "Some of these results are doubtful; see the notes after them.", "structure": {"cell": {"a": 4.837, "b": 4.186, "c": 5.065, "beta": 97.42}, "sites": [["Fe", "2e", 0.0867, 0.25, 0.4138], ["Fe", "2e", 0.6212, 0.25, 0.1645], ["Al", "2e", 0.1365, 0.25, 0.9191], ["Al", "2e", 0.6048, 0.25, 0.6593]], "relaxed_in": "r²SCAN", "before_relaxation": {"source": "a calculated one from the Alexandria database", "space_group": "P2_13", "cell": {"a": 4.684}, "sites": [["Fe", "4a", 0.108, 0.108, 0.108], ["Al", "4a", 0.4026, 0.4026, 0.4026]]}}, "values": {"formation_energy_eV_per_atom": -0.219, "energy_above_hull_meV_per_atom": 24, "cohesive_energy_eV_per_atom": 4.35, "band_gap_eV": 0.0, "states_at_fermi_level_per_eV_per_atom": 0.53, "unenhanced_sommerfeld_coefficient_mJ_per_K2_per_mol_of_atoms": 1.25, "density_g_per_cm3": 5.41, "volume_Å3_per_atom": 12.71, "magnetic_order": "antiferromagnetic", "kind_of_order_is_decided_in_this_method": true, "net_moment_μB_per_formula_unit": 0.0, "dimensions_of_bonding": 3, "is_polar": false, "nearest_neighbours_Å": {"Fe–Fe": 2.44, "Fe–Al": 2.46}, "neighbours": {"Fe1": "3 Fe (1 at 2.44 and 2 at 2.46 Å) and 8 Al at 2.54 to 2.81 Å", "Fe2": "3 Fe (1 at 2.44 and 2 at 2.83 Å) and 8 Al (7 at 2.46 to 2.57 and 1 at 2.93 Å)", "Al1": "8 Fe at 2.46 to 2.93 Å and 4 Al (2 at 2.66, 1 at 2.73 and 1 at 2.76 Å)", "Al2": "8 Fe at 2.52 to 2.78 Å and 4 Al (1 at 2.73 and 3 at 2.76 Å)"}, "lowest_mixture_of_other_formulas": [{"formula": "Fe3Al4", "space_group": "C2/m", "share_of_atoms": 0.7, "formation_energy_eV_per_atom": -0.251, "structure_is_by_analogy": true}, {"formula": "Fe2Al", "space_group": "P-3m1", "share_of_atoms": 0.3, "formation_energy_eV_per_atom": -0.227, "structure_is_from": "Alexandria"}], "energy_above_that_mixture_meV_per_atom": 24}, "measured": ["Measured on AlFe (Pm-3m): band gap 0 eV (metallic, no gap).", "Measured on FeAl (Pm-3m): density 5.6 g/cm³.", "Measured on FeAl (Pm-3m): density 5.56 g/cm³.", "Measured on FeAl (Pm-3m): formation enthalpy -50 kJ/mol (thermochemical measurement).", "Measured on AlFe (Pm-3m): volume 12.32 Å³/atom (diffraction)."], "notes_on_the_results": {"notes": ["The crystal's relaxation began in space group P2_13 with 8 atoms in the primitive cell, and didn't keep that symmetry.", "Another structure of this formula, one built by analogy with a form of FeGa, in space group R-3m, lies 13 meV per atom below the crystal. That structure has a formation energy of −0.233 eV per atom and 13.1 Å³ per atom, and is listed with 26 atoms in its primitive cell. On its own mesh of k-points, that structure's gap is zero in r²SCAN.", "Another structure of this formula, one from the Materials Project in space group P4/mmm, lies 21 meV per atom above the crystal.", "Against the structure on which the magnetic orders were first compared, the lowest one's relaxation strains the crystal by up to 11.9% and shifts atoms by up to 0.59 Å."]}, "run_times": {"relaxation_and_ground_state": ["The learned potential PET-OMat, first guess at the structure, which DFT may not use (8 atoms): 8 s on 4 vCPUs (AMD EPYC).", "r²SCAN single point, 7 runs (8 atoms): from 5 s (432 k-points, light settings) to 15 s (864 k-points, spin-polarised) on 4 vCPUs (AMD EPYC), summing to 67 s.", "r²SCAN single point, 17 runs (spin-polarised): from 8 s (16 atoms, 6×6×6 k-mesh, light settings) to 40 s (16 atoms, 420 k-points) on 16 vCPUs, summing to 4.9 min.", "r²SCAN relaxation, 8 runs (spin-polarised): from 6 s (8 atoms, 432 k-points, 5 steps) to 73 s (16 atoms, 420 k-points, 4 steps) on 16 vCPUs, summing to 4.5 min.", "r²SCAN single point with band energies (16 atoms, 420 k-points, bands at 312 k-points, spin-polarised): 35 s on 16 vCPUs (AMD EPYC).", "Together these used 2.7 vCPU-hours."]}}